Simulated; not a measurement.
{"formula": "TiSnO3", "space_group": "P4mm", "property": "refractive index and optical absorption", "method": {"name": "r²SCAN by independent particles, moved to HSE06's gap, without excitons, local fields, phonons or spin–orbit coupling", "program": "dft", "known_error": "In our tests on 54 crystals with direct gaps over 1.2 eV, it missed the refractive index measured below the gap by 3% on average, while Abbe numbers were about a quarter too high, and absorption near the edge was often only half the measured."}, "notes": ["The onsets share the error of HSE06's gap. In our tests on 25 oxides of early transition metals to which it gave 2 to 4 eV, HSE06 missed the measured gap, mostly an edge of absorption, by 0.4 eV on average, and was usually too wide.", "The remaining notes are on the crystal's structure and ground state.", "The gap in r²SCAN is typically 20 to 30% too narrow, by our tests."], "caution": "Some of these results are doubtful; see the notes after them.", "values": {"refractive_index_at_long_wavelengths": 2.37, "electronic_permittivity": 5.64, "refractive_index_at_589_nm": 2.49, "refractive_index_at_589_nm_by_polarisation": {"across c": 2.46, "along c": 2.56}, "birefringence_at_long_wavelengths": 0.095, "birefringence_at_589_nm": 0.099, "abbe_number": null, "onset_of_direct_absorption_at_1_per_μm_eV": 3.36, "onset_above_band_gap_eV": 1.23, "onset_of_direct_absorption_at_10_per_μm_eV": 3.6, "direct_absorption_at_589_nm_per_μm": 0, "efficiency_of_an_ideal_solar_cell_0.5_μm_thick_by_direct_absorption_percent": 1.1}, "structure": {"cell": {"a": 3.805, "c": 4.579}, "sites": [["Ti", "1a", 0, 0, 0], ["Sn", "1b", 0.5, 0.5, 0.4241], ["O", "1a", 0, 0, 0.6272], ["O", "2c", 0.5, 0, 0.1272]], "relaxed_in": "r²SCAN", "starting_structure": "a calculated one from the Alexandria database"}, "ground_state": {"method": "r²SCAN", "program": "dft", "energy_above_hull_meV_per_atom": 94, "magnetic_order": "none"}, "notes_on_the_results": {"notes": ["Every transition is moved up by 0.97 eV, which makes the least direct gap 3.33 eV, as in HSE06. The band gap in HSE06 is 2.13 eV, and without phonons nothing is absorbed between the two.", "The transition across r²SCAN's least direct gap, at X, is weak: its Kane energy 2|p|²/m is 0.19 eV, as a mean over polarisations (0.29 across c and 0.00 along c). The first transition at that point whose mean Kane energy is 1 eV or more lies 0.42 eV higher.", "Some polarisation reaches 1 per μm at 3.35 eV, and at 3.44 eV all of them do, a spread of 0.09 eV. By axis, it is first reached at 3.35 eV across c and 3.44 eV along c.", "Up to 10 eV, the mean ε₂, smoothed by 0.1 eV, has peaks of 4.9 at 3.9 eV and 11 at 8.1 eV.", "The mean index rises by 0.1042 from 656 to 486 nm, for an Abbe number of 14.3, which doesn't count, since with phonons the crystal would absorb some of that light across its indirect gap.", "Sunlight (AM1.5G) offers 11.8 mA/cm² above the band gap of 2.13 eV, of which a film 500 nm thick on a mirror, with no reflection at its front, absorbs 0.7 by direct transitions. With only the radiative loss of a perfect absorber with that gap, a film's efficiency would be 1.1%. With so indirect a gap a real film also absorbs with a phonon's help, as silicon does, and could be far more efficient.", "The remaining notes are on the crystal's structure and ground state.", "Another structure of this formula, one from the Materials Project in space group R-3, lies 83 meV per atom below the crystal."]}, "run_times": {"this_property": ["HSE06 single point with band energies (5 atoms, 216 k-points, bands at 2 k-points): 10 s on 16 vCPUs (AMD EPYC).", "r²SCAN single point with independent-particle optics (5 atoms, 256 k-points, 43 bands, k·p interpolation between the k-points): 23 s on 4 vCPUs (AMD EPYC).", "r²SCAN single point with independent-particle optics (5 atoms, 256 k-points, 1 k-point for the optics, 13 empty bands): 9 s on 4 vCPUs (AMD EPYC).", "Together these used 4.8 vCPU-minutes."]}}